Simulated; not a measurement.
{"formula": "LaNi2Sn", "space_group": "Pnma", "property": "Bader charges", "method": {"name": "r²SCAN, with Bader's analysis of the density", "program": "our DFT code", "known_error": "In our tests on over 100 crystals, our DFT code's and VASP's mean charges of an element differed by 0.01 e in the median, and by about 0.3 e at most, in perchlorates, where our DFT code's match a calculation with all the electrons."}, "notes": ["A Bader charge is not an oxidation state: in a salt it's usually smaller, and in an alloy it also counts how the atoms share the space.", "Our own script averages the atoms' charges, and gives any maximum of the density on a bond between two like atoms of a non-metal or metalloid to those atoms.", "Electrons between the atoms, as in an electride, count as an atom's unless the density has a maximum there.", "The values leave out spin–orbit coupling."], "structure": {"cell": {"a": 7.463, "b": 6.547, "c": 6.43}, "sites": [["La", "4c", 0.0122, 0.25, 0.1818], ["Ni", "8d", 0.157, 0.0624, 0.5653], ["Sn", "4c", 0.3538, 0.25, 0.8283]], "relaxed_in": "r²SCAN", "starting_structure": "a calculated one from the Alexandria database"}, "values": {"mean_charges_e": {"La": 1.4, "Ni": -0.61, "Sn": -0.18}, "mean_basin_volumes_Å3": {"La": 22.6, "Ni": 16.6, "Sn": 22.7}}, "ground_state": {"method": "r²SCAN", "program": "our DFT code", "energy_above_hull_meV_per_atom": 37, "magnetic_order": "none"}, "notes_on_the_results": {"notes": ["The remaining notes are on the crystal's structure and ground state.", "Another structure of this formula, one from Alexandria in space group Pmma, lies 16 meV per atom below the crystal."]}, "run_times": {"this_property": ["Our DFT code, r²SCAN single point with Bader charges (16 atoms, 300 k-points): 30 s on 16 vCPUs (Intel Xeon)."]}}